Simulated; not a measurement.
{"subject": "Segregation of Ag to the coincidence interface of Rh(111) with β-Si3N4(0001)", "series": ["Guests at the coincidence interface of Rh(111) with β-Si3N4(0001), in which the guest changes", "Ag at the interfaces of Rh (fcc), in which the other material or the faces that meet changes"], "method": "Plane-wave PAW r²SCAN, at a cutoff of 510 eV, with no spin–orbit coupling, zero-point energy or entropy. The periodic cell has 293 sites and one guest for every 1.56 nm² of the interface, 13.4 Å from its images. Its size is fixed, and its second interface, whose atoms are held, is 10.7 Å away across the Rh. The learned potential PET-MAD proposed forms at the interface from 33 starts. r²SCAN relaxed 7 of those forms, mostly the likeliest to be lowest. The perfect crystal, in a cell of 108 sites, was searched likewise. The starts had the guest both on sites and in holes, and an atom that it replaces goes to the perfect crystal. A guest beside a vacancy wasn't tried, and a large one may lie lower there. Nor was it tried on the sites of the Si3N4 or inside that, where it may lie lower. Relaxations ran to 0.015 eV/Å, looser than the program's default, on 2 k-points with a Gaussian smearing of 0.25 eV. Each energy is a single point on 19 k-points, at a smearing of 0.15 eV, with a search for lower electronic states, extrapolated to no smearing. In those the program solves a few k-points and interpolates to the rest, which isn't its default, and the search's trials take a coarser mesh. The other cells' meshes are about as dense. The other methods are such single points on r²SCAN's lowest structures, scaled to their own volume of Rh: PBEsol (480 eV, lengths × 0.9943) and RPBE (480 eV, lengths × 1.0142). Neighbours are an element's atoms up to 1.25 times as far as its nearest. A segregation energy is a form's energy less that of the guest's lowest form in the perfect crystal, so a negative one means that the interface binds it. Whether the guest would dissolve or precipitate isn't tested.", "known_errors": "In our tests on 6 cases at interfaces, twice the area moved the lowest segregation energy by 0.04 eV on average (8% of the mean size, and at most 0.11 eV), and the change in the work of separation by 0.07 eV on average (8% of the mean size, and at most 0.18 eV). Harder searches on other potentials found a form over 0.05 eV lower, in the bulk or at the interface, in none of 20 random cases, and on the faces in 4 of 20. None of those tests had a compound wire or SiO2. ", "lab_check": "Too few measurements could be compared to pass or fail our segregation energies at interfaces. Against the only one, a loosely measured enthalpy at Al's interface with Al₂O₃, r²SCAN bound the guest too weakly, by 57% of the measured size.", "clean_interface": {"method": "r²SCAN", "surface_cells_of_wire_and_partner": [25, 3], "angle_between_their_shortest_lattice_vectors_deg": 30.0, "wire_strain_percent": 0, "partner_principal_strains_percent": [2.0, 2.0], "wire_thickness_A": 10.7, "partner_thickness_A": 12.0, "wire_atoms_in_a_full_layer": 25, "wire_atoms_added_at_the_interface": 0, "wires_outer_layers": [{"atoms": 25, "spacing_from_the_partners_first_layer_A": 1.95}], "pairs_across_the_interface": {"Rh-N": {"shortest_A": 2.08, "within_2.56_A": {"pairs_per_nm2": 11.5, "mean_A": 2.2}}, "Rh-Si": {"shortest_A": 2.26, "within_3.04_A": {"pairs_per_nm2": 19.2, "mean_A": 2.67}}}, "work_of_separation_J_m2": 2.5, "work_of_parting_one_layer_within_the_wire_J_m2": 3.88, "found_by": "learned potentials' searches over translations and the number of the wire's atoms, with the lowest forms relaxed in r²SCAN. The orientation and termination were chosen, and the interface was kept sharp."}, "in_the_perfect_crystal": [{"form": "in place of Rh", "r²SCAN": {"site_without_the_guest": {"neighbours": "12 Rh at a mean 2.69 Å", "Voronoi_volume_A3": 13.7}, "guest_to_neighbours_A": {"Rh": [2.73, 2.73, 2.73, 2.73, 2.73, 2.73, 2.73, 2.73, 2.73, 2.73, 2.73, 2.73]}, "guest_Voronoi_volume_A3": 14.4, "largest_move_of_the_host_A": 0.04, "guest_Bader_charge_e": 0.06}}], "at_the_interface": [{"form": "in place of Rh, 1.0 Å from the plane (the roomiest site)", "such_places_per_nm2": 1.92, "r²SCAN": {"site_without_the_guest": {"neighbours": "9 Rh at a mean 2.67 Å, 2 Si at a mean 3.23 Å and 5 N at a mean 3.43 Å", "Voronoi_volume_A3": 15.2}, "guest_to_neighbours_A": {"Rh": [2.68, 2.69, 2.75, 2.76, 2.76, 2.77, 2.89, 2.9, 2.93], "Si": [2.84, 3.28], "N": [2.86, 2.88, 3.36, 3.42]}, "guest_Voronoi_volume_A3": 15.9, "largest_move_of_the_host_A": 0.08, "guest_Bader_charge_e": 0.16, "segregation_energy_eV": -1.0}}, {"form": "in place of Rh, 1.1 Å from the plane", "such_places_per_nm2": 0.64, "r²SCAN": {"site_without_the_guest": {"neighbours": "9 Rh at a mean 2.64 Å and 4 N at a mean 3.22 Å", "Voronoi_volume_A3": 15.1}, "guest_to_neighbours_A": {"Rh": [2.6, 2.6, 2.6, 2.77, 2.77, 2.78, 2.86, 2.87, 2.87], "N": [3.01, 3.04, 3.04, 3.05], "Si": [3.55, 3.56, 3.56, 4.08, 4.08, 4.09]}, "guest_Voronoi_volume_A3": 15.9, "largest_move_of_the_host_A": 0.08, "guest_Bader_charge_e": 0.17, "segregation_energy_eV": -0.76}}, {"form": "in place of Rh, 0.9 Å from the plane", "such_places_per_nm2": 1.92, "r²SCAN": {"site_without_the_guest": {"neighbours": "1 N at a mean 2.47 Å, 1 Si at a mean 2.49 Å and 9 Rh at a mean 2.71 Å", "Voronoi_volume_A3": 15.0}, "guest_to_neighbours_A": {"Si": [2.6], "N": [2.64, 3.19], "Rh": [2.64, 2.71, 2.71, 2.72, 2.76, 2.84, 2.84, 2.85, 2.86]}, "guest_Voronoi_volume_A3": 16.3, "largest_move_of_the_host_A": 0.18, "guest_Bader_charge_e": 0.12, "segregation_energy_eV": -0.69}}, {"form": "in place of Rh, 3.2 Å from the plane", "such_places_per_nm2": 0.64, "r²SCAN": {"site_without_the_guest": {"neighbours": "12 Rh at a mean 2.69 Å", "Voronoi_volume_A3": 13.8}, "guest_to_neighbours_A": {"Rh": [2.72, 2.72, 2.72, 2.75, 2.75, 2.75, 2.76, 2.76, 2.76, 2.76, 2.76, 2.77]}, "guest_Voronoi_volume_A3": 14.7, "largest_move_of_the_host_A": 0.12, "guest_Bader_charge_e": 0.09, "segregation_energy_eV": -0.35}}, {"form": "in place of Rh, 3.3 Å from the plane", "such_places_per_nm2": 1.92, "r²SCAN": {"site_without_the_guest": {"neighbours": "12 Rh at a mean 2.69 Å", "Voronoi_volume_A3": 13.8}, "guest_to_neighbours_A": {"Rh": [2.66, 2.68, 2.68, 2.69, 2.7, 2.72, 2.73, 2.74, 2.75, 2.75, 2.8, 2.95]}, "guest_Voronoi_volume_A3": 14.5, "largest_move_of_the_host_A": 0.07, "guest_Bader_charge_e": 0.07, "segregation_energy_eV": -0.22}}, {"form": "in place of Rh, 3.2 Å from the plane", "such_places_per_nm2": 1.92, "r²SCAN": {"site_without_the_guest": {"neighbours": "12 Rh at a mean 2.69 Å", "Voronoi_volume_A3": 13.8}, "guest_to_neighbours_A": {"Rh": [2.62, 2.68, 2.7, 2.7, 2.73, 2.73, 2.74, 2.75, 2.76, 2.8, 2.83, 2.85]}, "guest_Voronoi_volume_A3": 14.5, "largest_move_of_the_host_A": 0.09, "guest_Bader_charge_e": 0.06, "segregation_energy_eV": -0.22}}, {"form": "in place of Rh, 1.0 Å from the plane (the tightest site)", "such_places_per_nm2": 1.92, "r²SCAN": {"site_without_the_guest": {"neighbours": "1 N at a mean 2.08 Å, 1 Si at a mean 2.40 Å and 9 Rh at a mean 2.69 Å", "Voronoi_volume_A3": 12.8}, "guest_to_neighbours_A": {"N": [2.18], "Si": [2.46], "Rh": [2.63, 2.68, 2.68, 2.68, 2.72, 2.76, 2.78, 2.8, 2.85]}, "guest_Voronoi_volume_A3": 13.6, "largest_move_of_the_host_A": 0.1, "guest_Bader_charge_e": 0.13, "segregation_energy_eV": 0.26}}], "lowest_form": {"segregation_energy_eV": {"r²SCAN": -1.0, "PBEsol": -0.98, "RPBE": -0.92}, "agreement": "The methods agree on the sign. In r²SCAN, PBEsol and RPBE the interface binds the guest. They span 0.08 eV, or 8% of the largest."}, "cohesion": {"method": "The cell is parted between its two materials by 13 Å of vacuum, with a dipole correction, and relaxed. The change in the work of separation is the guest's energy on the faces less that in its lowest form at the interface (Rice and Wang's measure), so a positive one strengthens it and a negative one embrittles it. This is ideal brittle parting, with no plasticity, and it matters only as far as the guest gathers there. r²SCAN relaxed 7 of the potential's forms on the faces. The two materials stay joined at the cell's second interface.", "lab_check": "This sort missed its lab check, of the sign of a guest's effect on adhesion. With the guest in the lowest form that counted on either face, r²SCAN (in some cases r²SCAN+rVV10) had the right sign in 12 of 13 cases where it lowers a measured adhesion, and in 6 of 11 where it raises one (3 of 11 before we found values on oxides' faces unsound, and stopped counting them). With the guest kept on the wire's face those were 9 of 13 and 9 of 11. Most of the measurements are loose, and a bare face can be far more reactive than a real one.", "doubts": ["Some of these results are doubtful; see the notes after them."], "with_the_guest_on_the_face_of_the_wire": {"form": "in place of Rh, 0.4 Å beyond the outermost plane of the face of Rh", "r²SCAN": {"site_without_the_guest": {"neighbours": "9 Rh at a mean 2.67 Å"}, "guest_off_that_site_A": 0.38, "guest_to_neighbours_A": {"Rh": [2.76, 2.76, 2.76, 2.76, 2.77, 2.77, 2.95, 2.96, 2.96]}, "largest_move_of_the_host_A": 0.06, "guest_Bader_charge_e": 0.04, "change_in_work_function_eV": -0.02, "segregation_energy_eV": -1.04}, "change_in_work_of_separation_eV_per_guest": {"r²SCAN": -0.04, "PBEsol": -0.04, "RPBE": -0.09}, "at_this_coverage": {"r²SCAN": {"J_m2": 0.0, "percent_of_the_clean_work": -0.2}}, "agreement": "In RPBE it lowers the work of separation of the interface. In r²SCAN and PBEsol the value is within 0.05 eV of zero. They span 0.05 eV, or 56% of the largest."}, "with_the_guest_on_the_face_of_the_other_material": {"form": "added, 0.2 Å beyond the outermost plane of the face of Si3N4", "r²SCAN": {"guest_to_neighbours_A": {"N": [2.35, 2.36, 2.41], "Si": [2.71, 2.86, 2.92, 3.27, 3.29, 3.3]}, "largest_move_of_the_host_A": 0.32, "guest_Bader_charge_e": 0.5, "change_in_work_function_eV": -0.42, "segregation_energy_eV": -0.51}, "change_in_work_of_separation_eV_per_guest": {"r²SCAN": 0.5, "PBEsol": 0.51, "RPBE": 0.52}, "at_this_coverage": {"r²SCAN": {"J_m2": 0.05, "percent_of_the_clean_work": 2.0}}, "agreement": "The methods agree on the sign. In r²SCAN, PBEsol and RPBE it raises the work of this parting, which isn't the easiest. They span 0.02 eV, or 4% of the largest."}, "notes_on_the_results": {"doubts": ["In r²SCAN, on the faces, the cell without the guest is magnetic, which may be an artefact.", "So its faces are metastable, and the value of a guest that disturbs them is unsure by up to about 0.7 eV.", "The bare Si3N4 is rough and soft. "]}}, "structure": {"about": "The lowest form at the interface, relaxed in r²SCAN, in Å, from the guest outwards. The interface is normal to z.", "cell": [[13.437, 0.0, 0.0], [-6.718, 11.637, 0.0], [0.0, 0.0, 22.73]], "atoms": "Ag 0.00 0.00 0.00; Rh 1.26 -2.36 -0.27; Rh -1.22 2.38 -0.24; Rh 1.43 2.33 -0.28; Rh 2.74 -0.13 -0.28; Rh -1.41 -2.37 -0.19; Rh -2.75 0.08 -0.31; Si -2.08 -0.86 1.73; N 1.24 -1.87 1.77; N -0.85 2.09 1.79; Rh 1.35 0.71 -2.46; Rh -1.34 0.75 -2.46; Rh -0.04 -1.62 -2.44; Si 0.67 -0.93 3.07; N 1.33 0.70 3.00; N -1.08 -0.79 3.14; N -3.15 0.56 1.78; Si 0.25 2.09 3.07; Si -2.54 2.25 1.77; Rh 0.05 3.07 -2.40; Rh -2.70 -1.59 -2.42; Rh 2.65 -1.64 -2.45; N -3.11 -2.22 1.70; Si 1.92 -3.43 1.76; Si 3.07 0.95 3.06; N 3.59 1.92 1.78; Rh 4.05 2.12 -0.25; Rh 0.08 4.65 -0.12; Rh -2.69 3.05 -2.34; Rh 3.93 -2.53 -0.32; Rh -4.04 -2.37 -0.14; Rh -4.05 2.41 -0.10; Rh -0.08 -4.72 -0.10; Rh 2.73 3.01 -2.45; Rh 4.05 0.65 -2.42; Rh 1.34 -3.97 -2.35; Rh -4.05 0.73 -2.52; Rh -1.32 -3.93 -2.48; Rh -1.35 -0.84 -4.61; Rh 0.01 1.49 -4.65; N 1.26 3.53 3.15; Si 4.36 -1.44 1.71; Rh 1.33 -0.85 -4.65; N 3.83 -0.64 3.14; Si 1.70 4.38 1.72; N 1.12 -1.76 4.56; N -0.69 2.12 4.56; Si -2.10 -0.73 4.57; N 3.69 -3.11 1.77; Si -4.93 0.43 1.71; Rh -2.63 4.66 -0.10; N -2.99 3.18 3.16; Rh -2.70 -4.66 -0.42; Rh 5.40 -0.14 -0.17; Rh 2.88 4.57 -0.32; Rh -5.41 -0.13 -0.43; Rh 2.58 -4.84 -0.10; N 1.35 -4.28 3.16; Rh -2.66 1.50 -4.63; N -3.13 0.70 4.55; Rh 2.70 1.47 -4.65; Rh 0.01 -3.17 -4.64; Si -3.66 -3.02 3.12; Si -2.43 2.32 4.58; Si 4.62 3.28 1.76; N -3.14 -2.15 4.56; N -0.76 -5.66 1.67; Si 1.82 -3.36 4.58; Rh -1.33 5.34 -2.47; N 3.57 1.75 4.56; Rh 1.38 5.38 -2.43; N 3.46 4.66 1.77; Si 0.63 -0.91 5.99; Rh -1.33 3.79 -4.62; Rh 5.38 -1.66 -2.43; Rh -5.36 -1.67 -2.48; Rh 1.35 3.82 -4.61; N -5.54 2.07 1.67; Si -2.48 -5.37 1.71; N -1.12 -0.74 6.02; Rh -4.06 -3.92 -2.48; N 1.34 0.70 5.98; Rh 4.04 -0.86 -4.62; Rh -4.02 -0.85 -4.65; Rh 2.67 -3.16 -4.62; Rh 4.03 -3.99 -2.52; Rh -2.67 -3.18 -4.65; N -5.39 -0.36 3.18; N -2.94 -4.59 3.18; Si 0.30 2.12 5.99; Si 0.29 -5.67 3.07; Si 4.29 -1.55 4.57; N 6.07 -1.66 1.68; N 3.57 -3.16 4.54; Si 1.82 4.39 4.57; Rh -5.38 3.03 -2.45; N -3.13 5.70 1.67; Si -4.88 0.52 4.59; Si -3.66 4.79 3.07; Si 4.69 -4.58 1.70; Si 3.08 0.90 5.99; Rh -0.01 -0.08 -6.81; Rh -6.66 2.18 -0.11; Rh -5.37 4.58 -0.32; N 1.32 3.55 6.02; Rh -4.02 5.35 -2.46; Rh 6.71 -2.43 -0.14; N 3.81 -0.71 6.02; Rh -4.02 3.79 -4.60; Rh 4.03 3.78 -4.62; Rh -6.73 0.72 -2.48; Rh 5.45 -4.72 -0.43; Si 4.62 3.15 4.58; Rh 5.36 1.49 -4.63; N -0.68 -5.62 4.54; Rh -5.39 1.49 -4.66; Rh 1.36 -5.49 -4.61; Rh 1.34 2.27 -6.81; Rh -2.66 -0.07 -6.81; Rh 2.70 -0.07 -6.81; Rh -1.32 -5.50 -4.66; Rh -1.35 -2.41 -6.81; N 3.57 4.57 4.55; Rh -1.32 2.24 -6.92; N -2.91 3.17 6.01; Si -6.06 2.98 3.07; Rh 1.36 -2.37 -6.92; N 1.32 -4.21 6.01; N -5.61 2.12 4.54; Si -2.43 -5.46 4.59; Si -3.63 -2.99 6.00; N -5.38 4.58 2.98; N 1.10 -1.76 7.44; N 6.04 -1.75 4.56; N -0.68 2.14 7.44; Rh 5.38 -3.17 -4.65; Si -2.10 -0.71 7.47; N -3.14 5.61 4.54; Si 7.04 -1.76 3.10; N 5.61 -4.59 3.17; Si 4.60 -4.59 4.58; N -5.39 -0.33 6.03; N -2.91 -4.59 6.03; N -3.14 0.70 7.48; Si -2.43 2.31 7.45; Rh -3.97 2.26 -6.78; Rh 6.76 -3.92 -2.48; Rh -0.01 4.59 -6.80; Rh 6.73 -0.84 -4.64; Si 0.30 -5.64 5.99; Rh 4.02 -2.38 -6.81; Rh 4.03 -5.52 -4.66; Rh -4.00 -2.41 -6.86; Rh -0.01 -4.70 -6.84; Rh 4.00 2.25 -6.92; N -3.12 -2.14 7.44; Si 1.83 -3.36 7.45; N 3.59 1.73 7.44; Si -3.63 4.77 5.99; Rh 2.69 4.56 -6.81; Rh -2.66 4.59 -6.85; Rh 2.67 -4.69 -6.78; Rh -5.37 -0.05 -6.82; Rh 5.39 -0.07 -6.80; Rh -2.67 -4.74 -6.82; Si 4.29 -1.57 7.46; Si 1.83 4.39 7.47; N 3.58 -3.17 7.48; Rh -8.03 3.03 -2.34; Rh -6.71 5.37 -2.45; Si 0.63 -0.90 8.87; Si -4.89 0.51 7.48; Rh -6.74 3.81 -4.60; N -7.80 3.21 3.16; N -1.12 -0.71 8.91; N 1.34 0.71 8.90; Si -6.09 2.97 5.98; Rh 1.34 0.71 -8.93; Rh -7.90 4.53 -0.09; Si 0.31 2.13 8.87; Rh 0.00 -1.72 -8.99; N 8.04 -3.19 3.06; N -5.38 4.58 5.97; Si 7.32 -4.78 3.10; Si 4.62 3.16 7.45; Rh -1.33 0.68 -9.21; N -0.68 -5.61 7.43; Rh 8.10 -4.71 -0.16; Si 7.02 -1.76 6.00; N 5.59 -4.61 6.02; Si 3.09 0.89 8.87; N 3.58 4.59 7.48; Rh -0.08 3.08 -8.99; N -5.62 2.11 7.43; Si -2.43 -5.44 7.48; Rh -2.66 -1.67 -9.12; N 1.35 3.55 8.92; N 3.80 -0.72 8.91; N 7.72 -5.67 1.66; Rh 2.70 -1.59 -9.21; N 6.04 -1.74 7.44; Rh -5.37 4.58 -6.74; Rh -3.97 0.74 -8.95; N -3.12 5.61 7.43; Rh 6.71 -5.50 -4.64; Rh -6.73 2.24 -6.85; N -2.91 3.16 8.89; Rh 8.07 -3.17 -4.73; Rh 5.36 -4.73 -6.82; Rh 6.72 -2.36 -6.86; Rh 4.11 0.76 -8.99; Si 4.62 -4.59 7.48; N 1.34 -4.20 8.89; Rh -2.69 3.01 -9.07; Rh 1.37 -3.94 -9.07; Si -3.63 -2.97 8.89; Rh 2.66 3.03 -9.21; Rh -1.40 -4.04 -9.24; N -7.84 3.14 6.01; N -5.40 -0.33 8.92; N -2.90 -4.57 8.92; Rh -5.26 -1.53 -8.96; N 1.14 -1.77 10.29; Si 0.30 -5.63 8.87; N -0.70 2.13 10.29; N 8.06 -3.18 6.00; Rh 3.97 -3.91 -8.95; Si -2.10 -0.67 10.39; Si 7.35 -4.79 5.99; Rh -4.01 -4.10 -8.96; N 7.82 -5.64 4.55; Rh 1.29 5.36 -9.12; Si -3.62 4.77 8.87; Rh 5.40 -1.58 -9.12; Rh -5.35 3.02 -8.89; Rh -1.40 5.46 -9.24; Si -2.45 2.31 10.35; N -3.16 0.70 10.46; N -3.14 -2.06 10.29; N -1.06 -0.63 -10.92; N 3.59 1.77 10.29; Si 1.86 -3.38 10.35; Si 0.68 -0.93 -11.01; Rh -9.36 5.38 -2.51; Rh -4.04 5.39 -8.89; N 1.34 0.71 -11.05; Si -6.09 2.97 8.87; Si 0.26 2.10 -11.01; Si 4.26 -1.58 10.39; N -5.38 4.58 8.88; Rh -6.60 0.70 -9.24; Si 1.87 4.38 10.39; Si 7.01 -1.76 8.88; Si 3.09 0.95 -11.01; Rh -8.08 4.54 -6.79; N 5.61 -4.61 8.92; N 3.60 -3.20 10.46; Si -4.91 0.50 10.40; N 1.39 3.46 -10.92; N 3.70 -0.71 -10.92; Rh 8.03 -4.75 -6.86; N -0.71 -5.64 10.28; Rh 6.58 -3.89 -8.96; Si 4.62 3.19 10.35; Rh 9.40 -5.50 -4.65; Si -3.58 -2.84 -10.97; N -5.57 2.10 10.28; N -2.92 3.24 -11.06; N 1.28 -4.25 -11.06; Si -2.42 -5.41 10.40; N 3.59 4.61 10.46; N 5.98 -1.79 10.29; N -2.75 -4.39 -10.92; N -3.12 5.66 10.28; N 7.82 -5.64 7.44; N -7.84 3.16 8.88; N -5.63 -0.29 -10.92; Si 4.65 -4.61 10.40; Rh -6.74 5.34 -8.89; Si 0.29 -5.61 -11.04; N 8.06 -3.17 8.90; Si 7.36 -4.79 8.88; Rh -8.08 3.05 -9.07; Si -3.60 4.78 -11.04; Si -6.09 2.96 -11.04; Si 6.88 -1.78 -10.97; N -5.37 4.59 -11.14; N 5.70 -4.83 -10.92; N -7.77 3.13 -11.06; Rh -9.41 5.29 -8.95; N 8.06 -3.17 -11.06; Si 7.45 -4.89 -10.97; N 7.91 -5.66 10.29"}, "run_times": ["relaxations with the learned potential PET-MAD, which propose the guest's sites, 3 runs (108 to 293 atoms): 275 to 588 s each on 16 vCPUs (AMD EPYC, Intel Xeon).", "r²SCAN relaxation, 4 runs (108 to 109 atoms): 135 to 688 s each on 8 vCPUs (AMD EPYC, Intel Xeon).", "r²SCAN single point, with a search for lower electronic states, in the DFT code, 3 runs (108 to 293 atoms): 35 to 326 s each on one H200.", "r²SCAN single point, with a search for lower electronic states, in the DFT code (108 atoms): 518 s on 16 vCPUs (AMD EPYC).", "PBEsol stresses of the perfect crystal, for its lattice, in the DFT code (1 atoms): 6 s on 16 vCPUs (AMD EPYC).", "PBEsol single point, with a search for lower electronic states, in the DFT code (108 atoms): 241 s on 16 vCPUs (AMD EPYC).", "PBEsol single point, with a search for lower electronic states, in the DFT code, 3 runs (108 to 294 atoms): 25 to 201 s each on one H100.", "RPBE stresses of the perfect crystal, for its lattice, in the DFT code (1 atoms): 5 s on 16 vCPUs (AMD EPYC).", "RPBE single point, with a search for lower electronic states, in the DFT code (108 atoms): 251 s on 16 vCPUs (AMD EPYC).", "RPBE single point, with a search for lower electronic states, in the DFT code, 3 runs (108 to 293 atoms): 24 to 97 s each on one H200.", "r²SCAN relaxation, 11 runs (293 atoms): 298 to 1,040 s each on 16 vCPUs (AMD EPYC, AMD EPYC 9755, Intel Xeon, Intel Xeon 6975P-C).", "r²SCAN single point, with a search for lower electronic states, in the DFT code, 7 runs (293 atoms): 2,119 to 3,488 s each on 32 vCPUs (AMD EPYC, Intel Xeon).", "PBEsol single point, with a search for lower electronic states, in the DFT code (293 atoms): 833 s on 32 vCPUs (Intel Xeon).", "PBEsol single point, with a search for lower electronic states, in the DFT code, 2 runs (293 atoms): 42 to 79 s each on one H200.", "RPBE single point, with a search for lower electronic states, in the DFT code (293 atoms): 992 s on 32 vCPUs (Intel Xeon).", "r²SCAN relaxation, 5 runs (294 atoms): 213 to 888 s each on 32 vCPUs (AMD EPYC, Intel Xeon).", "r²SCAN relaxation, 2 runs (293 to 294 atoms): 19 to 47 s each on one H100.", "r²SCAN single point, with a search for lower electronic states, in the DFT code, 2 runs (293 to 294 atoms): 295 to 360 s each on one H100.", "RPBE single point, with a search for lower electronic states, in the DFT code, 2 runs (293 to 294 atoms): 90 to 187 s each on one H100."]}